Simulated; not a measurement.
{"formula": "Ti3Ga4", "space_group": "I4/mmm", "property": "orbital make-up of the electronic states", "method": {"name": "r²SCAN, with Löwdin's projections of the states", "program": "our DFT code", "known_error": "In our tests on 61 crystals, our DFT code and VASP agreed within 0.05 eV on a centre and 1 point on a share nine times in ten, but another choice of orbitals often changes a share by 10 to 60% of itself, and typically moves a centre by 0.1 eV, or by 0.3 for an early metal's d and 0.7 for a metal's p."}, "notes": ["Our DFT code projects the states on free atoms' orbitals, made orthogonal by Löwdin's method, and our own script averages over energy, so counts and shares are approximate.", "A shell's centre is the mean energy of the middle 80% of its filled states, over all its element's atoms, and its marks are the means around their 10% and 90% points. Its count includes its share of the bonds, so a formally empty shell has one too.", "Energies are from the Fermi level, and states are counted down to −17 eV. A shell may have gaps between its marks, so its centre is a mean and needn't be a level. Weight in a distant band can pull a mark far out, and the centre too.", "Densities of states are of both spins, and are converged to about 5%, except beside narrow peaks and in dips. Those at the Fermi level are averaged over about 0.1 eV, so beside a steep edge they take in its tail.", "The rest of the states lies in shells that aren't named, such as most elements' outer s, or in no orbital, as between the atoms. Most metals' empty p shells aren't projected on, so their neighbours' counts and shares take in part of that weight."], "values": {"filled_shells": {"Ti 3d": {"electrons_per_atom": 2.9, "centre_eV": -1.42, "lower_mark_eV": -4.7, "upper_mark_eV": -0.2}, "Ga 4s": {"electrons_per_atom": 1.1, "centre_eV": -6.89, "lower_mark_eV": -9.7, "upper_mark_eV": -3.0}, "Ga 4p": {"electrons_per_atom": 2.4, "centre_eV": -3.26, "lower_mark_eV": -7.7, "upper_mark_eV": -1.0}}, "states_at_the_fermi_level_per_eV_per_atom": 0.7, "mean_states_per_eV_per_atom_in_ranges_from_the_fermi_level": {"−1.5 to 0 eV": 0.68, "−0.3 to 0 eV": 0.74, "0 to 0.3 eV": 0.67, "0 to 1.5 eV": 0.62}, "shares_at_the_fermi_level_percent": {"Ti 3d": 83, "Ga 4p": 13, "Ga 4s": 1, "the rest": 3}, "states_at_the_fermi_level_per_eV_per_atom_of_its_element": {"Ti 3d": 1.35, "Ga 4s": 0.011, "Ga 4p": 0.16}}, "structure": {"cell": {"a": 6.416, "c": 5.433}, "sites": [["Ti", "2a", 0, 0, 0], ["Ti", "4d", 0, 0.5, 0.25], ["Ga", "8h", 0.3005, 0.3005, 0]], "relaxed_in": "r²SCAN", "starting_structure": "a calculated one from the Alexandria database"}, "ground_state": {"method": "r²SCAN", "program": "our DFT code", "energy_above_hull_meV_per_atom": 51, "magnetic_order": "none"}, "notes_on_the_results": {"notes": ["Within 1.5 eV of the Fermi level the density of states, per eV and atom and averaged over about 0.1 eV, is highest (1.01) at +1.20 eV. It stays above half of that from +0.68 to +1.43 eV. Within 1.5 eV of the Fermi level it is lowest (0.25) at +0.50 eV."]}, "run_times": {"this_property": ["Our DFT code, r²SCAN single point with density of states (7 atoms, 9×9×9 k-mesh, 16×16×16 k-mesh for the density of states): 15 s on 16 vCPUs (AMD EPYC)."]}}